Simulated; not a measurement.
{"formula": "Li2Cr3NbO8", "space_group": "P6_3mc", "property": "altermagnetism and spin splitting", "method": {"name": "r²SCAN+U (U = 1 eV on Cr)", "program": "dft", "known_error": "Its classing of a given order agreed with a second analysis for all 137 antiferromagnets in our tests, so it is as sure as the calculated order and structure."}, "notes": ["These values belong to the calculated collinear order, which may well not be the real one, and another order would have others.", "The remaining notes are on the crystal's structure and ground state.", "In our tests on oxides, the gap in r²SCAN with a U missed measured ones by 0.5 eV on average, and was about as often too wide as too narrow.", "r²SCAN+U can choose the wrong magnetic order, or give one to a crystal that really has none."], "caution": "The crystal's structure or ground state is in some doubt; see the notes after the results.", "values": {"is_altermagnet": false, "largest_spin_moment_within_a_sphere_μB": 2.4, "best_other_order_less_best_altermagnet_meV_per_magnetic_atom": -1.9}, "structure": {"cell": {"a": 5.861, "c": 9.502}, "sites": [["Li", "2a", 0, 0, 0], ["Li", "2b", "1/3", "2/3", 0.0908], ["Cr", "6c", 0.1708, 0.8292, 0.7773], ["Nb", "2b", "1/3", "2/3", 0.4998], ["O", "2a", 0, 0, 0.1848], ["O", "2b", "1/3", "2/3", 0.8864], ["O", "6c", 0.1666, 0.8334, 0.3983], ["O", "6c", 0.4808, 0.5192, 0.6512]], "relaxed_in": "r²SCAN+U (U = 1 eV on Cr)", "starting_structure": "a calculated one from the Materials Project"}, "ground_state": {"method": "r²SCAN+U", "program": "dft", "energy_above_hull_meV_per_atom": 4, "magnetic_order": "antiferromagnetic"}, "notes_on_the_results": {"notes": ["In the calculated order, spins are opposed in 2/3 of the Cr–Cr pairs at 2.86 Å and in none at 3.00 Å. The real crystal's pattern can be another.", "It isn't an altermagnet, since a translation takes one spin's atoms to the other's, which makes the two spins' bands the same at every k-point. Of the orders that were searched, the best altermagnet lies 1.9 meV per Cr higher. That compares the best order of each sort on the structure and k-points of the search's rougher runs, and so leaves out what each gains by relaxing.", "The remaining notes are on the crystal's structure and ground state.", "Learned potentials relaxed some other structures of this formula and put them higher, and DFT didn't calculate them, so one may still be lower.", "A non-collinear magnetic order, of which none was calculated, is likely to be lower.", "In its magnetic order, a distortion strains the crystal by up to 0.3% and shifts atoms by up to 0.01 Å, which is averaged out in the structure that is given."]}}